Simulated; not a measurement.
{"property": "how strain changes a hop's barrier", "host": "fluorite-type CaF2", "formula": "CaF2", "defect": "an interstitial H", "symbol": "H_i", "method": "Plane-wave PAW DFT, in a supercell of 120 sites with one k-point away from Γ, Gaussian smearing of 0.01 eV and no symmetry, at 0 K and without vibrations, dispersion or spin–orbit coupling. The starts are the lowest form and the highest saddle of the lowest path for long-range travel that a search with elastic bands had found in r²SCAN, without strain and with an older build. r²SCAN relaxed the atoms to 0.005 eV/Å without strain, and to 0.01 at each strain of the series. The saddle, to twice those forces, came from a minimum-mode search that tested its curvature and order once but not its ends, and was mostly followed by relaxations across that mode and our own Newton steps along it. HSE06 and PBEsol each moved the atoms again, without strain. Each method has its own lattice and elastic constants, and its cutoff's middle is 570 eV in r²SCAN, 510 eV in HSE06 and 510 eV in PBEsol. Each relaxed cell was searched for lower electronic states. A strained one starts from the unstrained structure and magnetic order, so another form may come lower under strain. Dipoles come from the stress less the perfect supercell's, averaged over the defect's own symmetry. Charged formation energies have Kumagai and Oba's correction, with r²SCAN's static permittivity and its slope in the strain. Their dipoles take the band edge's own slope, in place of the program's estimated offset. A barrier is a plain difference of energies.", "known_error": "This kind missed its check against measurements. The main methods missed five measured migration volumes, all small, by 93% of their mean size on average. Only one was in a host with a gap, germanium, where r²SCAN has the right sign but over twice the size. No saddle's anisotropy was checked. A migration volume can depend on the supercell's size, mostly in oxides and Ge. In r²SCAN a larger supercell changed 13 of 77 migration volumes by over 10% and 0.5 Å³, with a median of 19% among those. Ten of them were among the 32 in oxides, and two among the five in Ge.", "definitions": "Strain and stress are positive in tension. The conventional cell's a lies along x and its b in the plane of x and y, and tensors are listed as xx, yy, zz, yz, xz and xy. The elastic dipole is minus the formation energy's slope in the strain, with the atoms' chemical potentials fixed. The relaxation volume is that energy's slope in the pressure, where 1 Å³ is 6.24 meV/GPa. It's the crystal's change of volume at a fixed number of sites. An atom's listed neighbours are only its nearest, and may leave out bonds that are over about a tenth longer. A charged defect's values depend on where its electrons go, and have the Fermi level tied to the valence band's top unless they name the conduction band. Where a strain splits either edge, dipoles and slopes take its mean. The barrier is the saddle's energy over the lowest form's, which needn't lie beside it, and leaves out the defect's formation. The migration dipole is the saddle's less the mean over the lowest form's orientations, and a positive migration volume means that pressure raises the barrier. Under biaxial strain the crystal is a film on the named plane with a free face, and under uniaxial stress a bar along the named direction with free sides, both by linear elasticity. Slopes are for the printed orientation under each equivalent plane or direction. The series takes at each sign the one that lowers the energy most, as if the defect could turn, and does so for the form and the saddle separately, so it gives the easiest copy of this hop, which needn't be enough for long-range travel. The barrier's slopes hold only while a strain splits the lowest form's orientations by less than kT.", "notes": ["This charge needn't be the stable one at a given Fermi level."], "host_crystal": {"space_group": "Fm-3m", "a_b_c_Å": {"r²SCAN": [5.438, 5.438, 5.438], "HSE06": [5.468, 5.468, 5.468], "PBEsol": [5.42, 5.42, 5.42]}, "volume_per_atom_Å3": {"r²SCAN": 13.4, "HSE06": 13.62, "PBEsol": 13.27}, "bulk_modulus_GPa": {"r²SCAN": 89, "HSE06": 83, "PBEsol": 86}, "elastic_constants_in_r²SCAN_GPa": {"C11": 172, "C12": 48, "C44": 35}, "band_gap_eV": {"r²SCAN": 8.03, "HSE06": 9.34, "PBEsol": 7.24}, "gap_under_pressure_meV_per_GPa": {"r²SCAN": 67.1, "HSE06": 76.0, "PBEsol": 67.5}}, "lowest_form": {"charge": 1, "net_spin_μB": 0, "structure_in_r²SCAN": {"point_group_within_0.1_Å": "mmm", "in_words": "One H lies between the sites, with 2 F at 1.12 Å. The host's other largest moves are Ca by 0.33 Å and Ca by 0.33 Å.", "nearest_atoms_Å": ["H 0.00 0.00 0.00", "F 0.00 0.00 -1.12", "F 0.00 0.00 1.12", "Ca 1.59 1.60 0.00", "Ca -1.59 -1.60 0.00"]}, "Bader_charges_and_volumes_in_r²SCAN": "H +0.71 e and 0.8 Å³; the perfect host's Ca +1.69 e and 11.3 Å³; the perfect host's F -0.85 e and 14.4 Å³", "elastic_dipole_eV": {"r²SCAN": [4.8, 4.8, 1.2, 0.0, 0.0, 2.8], "HSE06": [4.8, 4.8, 1.2, 0.0, 0.0, 2.7], "PBEsol": [4.9, 4.9, 1.4, 0.0, 0.0, 2.7]}, "relaxation_volume_Å3": {"r²SCAN": 6.5, "HSE06": 7.0, "PBEsol": 6.9}, "relaxation_volume_with_the_Fermi_level_at_the_conduction_band_Å3": {"r²SCAN": 17.2, "HSE06": 19.1, "PBEsol": 17.7}}, "saddle": {"charge": 1, "net_spin_μB": 0, "structure_in_r²SCAN": {"point_group_within_0.1_Å": "m", "in_words": "One H lies between the sites, with 1 F at 0.95 Å. The host's other largest moves are F by 0.36 Å, F by 0.35 Å and Ca by 0.34 Å.", "nearest_atoms_Å": ["H 0.00 0.00 0.00", "F 0.67 -0.16 -0.66", "F 0.47 -0.27 1.80", "F -1.80 -0.28 -0.47", "Ca -0.93 -1.93 0.94"]}, "Bader_charges_and_volumes_in_r²SCAN": "H +0.74 e and 1.3 Å³", "elastic_dipole_eV": {"r²SCAN": [3.3, 4.9, 3.3, -1.3, -0.4, 1.3], "HSE06": [3.5, 5.2, 3.5, -1.4, -0.3, 1.4], "PBEsol": [3.6, 5.3, 3.6, -1.4, -0.4, 1.4]}, "relaxation_volume_Å3": {"r²SCAN": 6.9, "HSE06": 7.8, "PBEsol": 7.8}, "relaxation_volume_with_the_Fermi_level_at_the_conduction_band_Å3": {"r²SCAN": 17.6, "HSE06": 20.0, "PBEsol": 18.6}}, "hop": {"largest_moves_between_its_ends": "H by (1.4, 0.0, 1.4) Å", "barrier_eV": {"r²SCAN": 0.51, "HSE06": 0.52, "PBEsol": 0.54}, "migration_dipole_eV": {"r²SCAN": [-0.3, 1.3, -0.3, -1.3, -0.4, 1.3], "HSE06": [-0.1, 1.5, -0.1, -1.4, -0.3, 1.4], "PBEsol": [-0.1, 1.6, -0.1, -1.4, -0.4, 1.4]}, "migration_volume_Å3": {"r²SCAN": 0.4, "HSE06": 0.9, "PBEsol": 0.9}, "slopes_of_the_barrier": {"meV_per_%_of_biaxial_strain": {"(0 0 1), (1 0 0)": {"r²SCAN": -12, "HSE06": -15, "PBEsol": -16}, "(0 1 0)": {"r²SCAN": 14, "HSE06": 10, "PBEsol": 10}}, "meV_per_%_of_strain_under_uniaxial_stress": {"[1 1 0], [0 1 -1]": {"r²SCAN": -22, "HSE06": -24, "PBEsol": -25}, "[1 -1 0], [0 1 1]": {"r²SCAN": 16, "HSE06": 17, "PBEsol": 17}, "[1 0 -1]": {"r²SCAN": -2, "HSE06": -2, "PBEsol": -3}, "[1 0 1]": {"r²SCAN": 9, "HSE06": 7, "PBEsol": 8}}}, "classical_rates_with_an_assumed_prefactor_of_1e13_per_s": {"at_400_°C": {"log10_of_hops_per_s": {"r²SCAN": 9.2, "HSE06": 9.1, "PBEsol": 8.9}, "factor_at_1_GPa_of_pressure": {"r²SCAN": 0.96, "HSE06": 0.91, "PBEsol": 0.9}, "range_of_the_methods_in_decades": 0.3}}}, "agreement_of_the_methods": "Each of the defect's volumes and slopes has 3 methods. Of the 10 that aren't close to zero, they agree on every sign, and their range is a median 12% of the largest size.", "series_in_r²SCAN": {"hydrostatic_pressure": {"volume_change_%": [-1.5, 0.0, 1.5], "pressure_GPa": [1.39, 0.0, -1.29], "lowest_form": {"mean_distance_from_H_to_its_2_nearest_F_Å": [1.124, 1.125, 1.126]}, "saddle": {"mean_distance_from_H_to_its_1_nearest_F_Å": [0.951, 0.952, 0.953]}, "barrier_eV": [0.51, 0.508, 0.504]}, "biaxial_strain_on_(0 0 1)_unless_another_is_named": {"strain_%": [-2.0, -1.0, 0.0, 1.0, 2.0], "stress_GPa": [-4.1, -1.99, 0.0, 1.87, 3.64], "volume_change_per_unit_strain": 1.44, "lowest_form": {"plane": ["(0 1 0)", "(0 1 0)", null, "(0 0 1)", "(0 0 1)"], "mean_distance_from_H_to_its_2_nearest_F_Å": [1.122, 1.124, 1.125, 1.125, 1.125]}, "saddle": {"plane": ["(0 1 0)", "(0 1 0)", null, "(0 0 1)", "(0 0 1)"], "mean_distance_from_H_to_its_1_nearest_F_Å": [0.952, 0.952, 0.952, 0.953, 0.956]}, "barrier_eV": [0.515, 0.512, 0.508, 0.533, 0.555]}, "uniaxial_stress_along_[1 1 0]_unless_another_is_named": {"strain_%": [-1.0, 0.0, 1.0], "stress_GPa": [-1.04, 0.0, 1.02], "volume_change_per_unit_strain": 0.38, "lowest_form": {"direction": ["[1 -1 0]", null, "[1 1 0]"], "mean_distance_from_H_to_its_2_nearest_F_Å": [1.125, 1.125, 1.125]}, "saddle": {"direction": ["[1 -1 0]", null, "[1 1 0]"], "mean_distance_from_H_to_its_1_nearest_F_Å": [0.952, 0.952, 0.953]}, "barrier_eV": [0.522, 0.508, 0.535]}}, "run_times": ["r²SCAN relaxation and search for lower states of the perfect supercell, in the DFT code (120 atoms): 142 s on 8 vCPUs (AMD EPYC).", "r²SCAN relaxation and search for lower states, in the DFT code (121 atoms): 217 s on 8 vCPUs (AMD EPYC).", "r²SCAN relaxations and searches for lower states under strain of the perfect supercell, in the DFT code, 5 runs (120 atoms): 189 to 493 s each on 8 vCPUs (AMD EPYC).", "r²SCAN relaxations and searches for lower states under strain, in the DFT code (121 atoms): 1,105 s on 8 vCPUs (AMD EPYC).", "r²SCAN saddle search and search for lower states, in the DFT code (121 atoms): 627 s on 8 vCPUs (AMD EPYC).", "r²SCAN saddle searches and searches for lower states under strain, in the DFT code (121 atoms): 1,117 s on 8 vCPUs (AMD EPYC).", "HSE06 relaxation and search for lower states of the perfect supercell, in the DFT code (120 atoms): 22 s on one H200.", "HSE06 relaxation and search for lower states, in the DFT code (121 atoms): 24 s on one H200.", "HSE06 saddle search and search for lower states, in the DFT code (121 atoms): 30 s on one H200.", "PBEsol relaxation and search for lower states of the perfect supercell, in the DFT code (120 atoms): 75 s on 8 vCPUs (AMD EPYC).", "PBEsol relaxation and search for lower states, in the DFT code (121 atoms): 93 s on 8 vCPUs (AMD EPYC).", "PBEsol saddle search and search for lower states, in the DFT code (121 atoms): 103 s on 8 vCPUs (AMD EPYC)."]}